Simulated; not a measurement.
{"formula": "Bi2Te2S", "space_group": "R3m", "property": "lattice thermal conductivity", "of": {"temperature_K": 300}, "method": {"name": "the phonons' Boltzmann equation with three-phonon, four-phonon and isotope scattering, and wave-like tunnelling between branches, on forces from r²SCAN+rVV10", "program": "The DFT code, phono3py 4.13 and FourPhonon 1.3, with our own scripts for the force constants", "known_error": "In our test of r²SCAN+rVV10 near 300 K on 14 crystals of layers or chains, and none of molecules, it was typically a factor of 1.4 from the measured value, and mostly too high."}, "notes": ["Te and S are ordered here on sites with like surroundings, over which a real sample may mix them at random. The conductivity is the ordered model's. Scattering by disorder is left out, so the disordered alloy's may be several times lower, above all where it mixes unlike masses.", "The conductivity is a mean over directions, for the perfect lattice as it is at 0 K, whether or not that survives to this temperature.", "The force constants were fitted to the forces in 166 randomly displaced supercells, with Born charges found by perturbation theory with r²SCAN.", "Across weak bonds the value is the least sure: in three layered crystals, other random supercells moved it by 11 to 24%, and the ratio of the best direction to the worst by up to 37%.", "The strongest bonds set the cubic forces' share, which says little of a loosely held atom.", "The carriers' medians are weighted by the heat that each mode carries, and that of the free path needn't be the product of the other two. These medians follow whichever modes still carry the heat, so more scattering can raise them.", "The carriers' speed along a direction is only its part that way, and the figures that name no direction are of the mean.", "Branches are counted from the lowest at each wavevector.", "The phonons' mesh has 2,601 wavevectors, and a listed mode's share of the heat is that of all its equivalent wavevectors together. The modes nearest Γ also stand for the longer waves that the mesh misses, so their shares, and those of the lowest frequencies, depend on the mesh.", "Tunnelling between branches is in the conductivity, and is left out of the shares of the heat and of the medians.", "The grains' walls are taken to scatter every phonon. The values by axis within one grain have the bulk crystal's tunnelling.", "An element's sites are numbered in the order in which the structure lists them.", "Wavevectors q are in the reciprocal axes of the conventional cell.", "The vibrations are calculated without spin–orbit coupling, which can shift them with such heavy atoms.", "The remaining notes are on the crystal's structure and ground state.", "Without spin–orbit coupling, the gap in r²SCAN+rVV10 of a compound of Pb, Bi or Po can be far wider than the real one, as it is in PbTe and Bi₂Te₃.", "With spin–orbit coupling a gap in r²SCAN+rVV10 is usually too narrow, so it needn't be nearer the real one than the gap without."], "caution": "Some of these results are doubtful; see the notes after them.", "values": {"conductivity_W_per_m_K": 1.2, "conductivity_by_axis_W_per_m_K": {"a": 1.6, "b": 1.6, "c": 0.57}, "isotopically_pure_conductivity_W_per_m_K": 1.2, "conductivity_in_100_nm_grains_W_per_m_K": 0.92, "conductivity_by_axis_within_one_100_nm_grain_W_per_m_K": {"a": 1.2, "b": 1.2, "c": 0.28}, "frequency_below_which_heat_is_carried_in_100_nm_grains_cm-1": {"50%": 33, "90%": 88}, "percent_of_heat_by_the_lowest_three_branches_in_100_nm_grains": 69, "lattice_thermal_diffusivity_mm2_per_s": 0.97, "isochoric_heat_capacity_MJ_per_m3_K": 1.28, "heat_carriers": {"median_free_path_nm": 19, "median_speed_km_per_s": 1.3, "median_lifetime_ps": 14, "percent_of_heat_capacity_that_carries_half_the_heat": 1.3}, "heat_carriers_along_the_best_direction": {"median_speed_km_per_s": 1.1, "median_lifetime_ps": 11, "percent_of_heat_capacity_that_carries_half_the_heat": 1.3}, "heat_carriers_along_the_worst_direction": {"median_speed_km_per_s": 1.1, "median_lifetime_ps": 79, "percent_of_heat_capacity_that_carries_half_the_heat": 0.05}, "frequency_below_which_heat_is_carried_cm-1": {"50%": 27, "90%": 77}, "percent_of_heat_by_frequency_cm-1": {"0 to 20": 41, "20 to 40": 29, "40 to 60": 16, "60 to 80": 6, "80 to 100": 4, "100 to 120": 2, "over 120": 3}, "percent_of_heat_by_branch": {"1": 24, "2": 25, "3": 29, "4": 4, "5": 6, "6": 3, "7 to 15": 10}, "modes_that_carry_the_most_heat": [{"branch": 3, "at": "q = (1/17, 0, 0)", "equivalent_wavevectors": 6, "frequency_cm-1": 16, "speed_km_per_s": 3.0, "lifetime_ps": 45, "percent_of_heat": 4.3}, {"branch": 3, "at": "q = (1/17, 0, 1/3)", "equivalent_wavevectors": 6, "frequency_cm-1": 17, "speed_km_per_s": 2.6, "lifetime_ps": 58, "percent_of_heat": 3.5}, {"branch": 3, "at": "q = (0, 0, 1/3)", "equivalent_wavevectors": 2, "frequency_cm-1": 9, "speed_km_per_s": 2.3, "lifetime_ps": 250, "percent_of_heat": 3.2}, {"branch": 1, "at": "q = (1/17, 0, 0)", "equivalent_wavevectors": 6, "frequency_cm-1": 8, "speed_km_per_s": 1.6, "lifetime_ps": 110, "percent_of_heat": 2.9}, {"branch": 2, "at": "q = (0, 1/17, 1/3)", "equivalent_wavevectors": 6, "frequency_cm-1": 9, "speed_km_per_s": 1.4, "lifetime_ps": 150, "percent_of_heat": 2.4}, {"branch": 2, "at": "q = (1/17, 0, 0)", "equivalent_wavevectors": 6, "frequency_cm-1": 9, "speed_km_per_s": 1.7, "lifetime_ps": 68, "percent_of_heat": 2.2}, {"branch": 1, "at": "q = (0, 1/17, 1/3)", "equivalent_wavevectors": 6, "frequency_cm-1": 8, "speed_km_per_s": 1.2, "lifetime_ps": 160, "percent_of_heat": 2.0}, {"branch": 1, "at": "q = (1/17, 0, 1/3)", "equivalent_wavevectors": 6, "frequency_cm-1": 10, "speed_km_per_s": 1.5, "lifetime_ps": 69, "percent_of_heat": 1.4}], "heat_capacity_weighted_anharmonic_linewidth_percent_of_frequency": 4.1, "cubic_forces_at_classical_thermal_displacements_percent_of_harmonic": 21, "four_phonon_percent_of_heat_carrying_phonons_scattering": 10, "tunnelling_percent_of_conductivity": 9}, "structure": {"cell": {"a": 4.272, "c": 30.088}, "sites": [["Bi", "3a", 0, 0, 0], ["Bi", "3a", 0, 0, 0.1934], ["Te", "3a", 0, 0, 0.3917], ["Te", "3a", 0, 0, 0.5951], ["S", "3a", 0, 0, 0.8171]], "relaxed_in": "r²SCAN+rVV10", "starting_structure": "a calculated one from the Alexandria database"}, "ground_state": {"method": "r²SCAN+rVV10", "program": "dft", "energy_above_hull_meV_per_atom": 51, "magnetic_order": "none"}, "notes_on_the_results": {"notes": ["The conductivity would be 11% higher without four-phonon scattering, and 1% lower in the relaxation-time approximation.", "Our own correction for the longest sound waves, which phono3py's mesh samples poorly, gives 10% of the conductivity.", "Tunnelling isn't calculated again for the mean values without four-phonon scattering, with one isotope of each element and in grains, but is held at 0.11 W/(m K).", "By the fitted force constants, the lowest optical mode at Γ is 40 cm⁻¹, moving the atoms mostly perpendicular to c, with 83% of its kinetic energy on Bi (53% on Bi2 and 30% on Bi1) and 15% on Te (15% on Te1); and the lowest mode of the waves that double the cell, at q = (0, 0, 3/2), is 16 cm⁻¹, moving the atoms mostly perpendicular to c, with 69% of its kinetic energy on Bi (36% on Bi1 and 33% on Bi2) and 28% on Te (15% on Te1 and 13% on Te2). Under 40 cm⁻¹ the fit can be off by tens of cm⁻¹, and can hide a weak instability.", "At 300 K its phonons are strongly damped. Heat then also shifts their frequencies, which is left out, and can change the value by a third or more.", "A separate calculation of its harmonic spectrum, by frozen waves, found no imaginary mode at its own wavevectors.", "The remaining notes are on the crystal's structure and ground state.", "The crystal lies 51 meV per atom above another structure of this formula, a measured one (COD 9012420) in space group R-3m."]}, "run_times": {"this_property": ["Drawing of randomly displaced supercells: 1 s on 4 vCPUs (Intel Xeon).", "r²SCAN+rVV10 single point, 94 runs: from 9 s (30 atoms, 2×2×2 k-mesh) to 17 s (25 atoms, 12 k-points) on 16 vCPUs, summing to 18 min.", "r²SCAN+rVV10 single point, 76 runs: from 15 s (20 atoms, 2×2×2 k-mesh) to 33 s (25 atoms, 8 k-points) on 4 vCPUs (AMD EPYC), summing to 31 min.", "r²SCAN DFPT permittivity and Born charges with their ground state (5 atoms, 169 k-points, 800-point k-mesh for the density and further k-points of its own for the field's response): 82 s on 16 vCPUs (AMD EPYC).", "phono3py and FourPhonon, phonon Boltzmann transport with three-phonon scattering and randomly sampled four-phonon processes, after a fit of force constants to given forces (5 atoms, 2,601 three-phonon q-points): 3.2 min on 16 vCPUs (Intel Xeon).", "Together these used 8.2 vCPU-hours."]}}